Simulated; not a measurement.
{"formula": "BeCN2", "space_group": "I-42d", "property": "band gap under pressure", "method": {"name": "r²SCAN, from cells of slightly less and more volume with the shape and atoms relaxed, at 0 K", "program": "dft", "known_error": "In our tests of r²SCAN on nine mostly stiff crystals without moments, the gap's dE/d ln V was on average 1.0 eV from the measured one and its dE/dP 7 meV per GPa, though a soft crystal's error per GPa can be many times that."}, "notes": ["The remaining notes are on the crystal's structure and ground state.", "The gap in r²SCAN is typically 20 to 30% too narrow, by our tests."], "caution": "The crystal's structure or ground state is in some doubt; see the notes after the results.", "values": {"gap_slope_with_pressure_meV_per_GPa": -24.6, "gap_slope_with_log_volume_eV": 2.19, "least_direct_gap_slope_with_log_volume_eV": 1.6, "hydrostatic_bulk_modulus_GPa": 89.1}, "structure": {"cell": {"a": 7.723, "c": 5.052}, "sites": [["Be", "8d", 0.0525, 0.25, 0.125], ["C", "8d", 0.5624, 0.25, 0.125], ["N", "16e", 0.0708, 0.6977, 0.3977]], "relaxed_in": "r²SCAN", "starting_structure": "a guess, made by putting other elements into another crystal's structure, and relaxing or resizing it with learned potentials"}, "ground_state": {"method": "r²SCAN", "program": "dft", "energy_above_hull_meV_per_atom": 61, "band_gap_eV": 4.89, "magnetic_order": "none"}, "notes_on_the_results": {"notes": ["With 2% less and more volume (steps of 0.02 in ln V), and the shape and atoms relaxed, the pressure changes by +1.83 and −1.73 GPa, which is a bulk modulus of 89.1 GPa. Each 1% of volume changes a by 0.53% and c by −0.06%.", "The r²SCAN gap changes by −42 meV when squeezed and by +45 meV when stretched, so dE/d ln V is 2.19 eV and dE/dP is −24.6 meV per GPa.", "The least direct gap changes by −30 meV when squeezed and by +34 meV when stretched, so its dE/d ln V is 1.60 eV and its dE/dP is −18.0 meV per GPa.", "The remaining notes are on the crystal's structure and ground state.", "The crystal lies 61 meV per atom above another structure of this formula, one from our own calculations in space group Cmc2_1."]}, "run_times": {"this_property": ["r²SCAN relaxation in a fixed cell, 5 runs (16 atoms, 256 k-points): from 3 s (1 step) to 35 s (6 steps) on 16 vCPUs, summing to 78 s.", "r²SCAN single point with band energies, 3 runs (16 atoms, 81 k-points, bands at 38 k-points): 5 to 6 s each on 4 vCPUs (AMD EPYC), summing to 16 s.", "Together these used 22 vCPU-minutes."]}}